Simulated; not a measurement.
{"formula": "NaAg2AuCl8", "space_group": "P2/m", "property": "Bader charges", "method": {"name": "r²SCAN+rVV10, with Bader's analysis of the density", "program": "our DFT code", "known_error": "In our tests on over 100 crystals, our DFT code's and VASP's mean charges of an element differed by 0.01 e in the median, and by about 0.3 e at most, in perchlorates, where our DFT code's match a calculation with all the electrons."}, "notes": ["Sites are numbered by element in the order of the structure's list, and are given only where an element's atoms differ by 0.05 e or more.", "A Bader charge is not an oxidation state: in a salt it's usually smaller, and in an alloy it also counts how the atoms share the space.", "Our own script averages the atoms' charges, and gives any maximum of the density on a bond between two like atoms of a non-metal or metalloid to those atoms.", "The values leave out spin–orbit coupling.", "The remaining notes are on the crystal's structure and ground state.", "Without a U, the gap in r²SCAN+rVV10 of a compound with moments on an open d shell can be several times too narrow.", "r²SCAN+rVV10 can choose the wrong magnetic order, or give one to a crystal that really has none."], "caution": "The crystal's structure or ground state is in some doubt; see the notes after the results.", "structure": {"cell": {"a": 6.005, "b": 7.329, "c": 6.901, "beta": 91.05}, "sites": [["Na", "1a", 0, 0, 0], ["Ag", "2l", 0.5, 0.253, 0.5], ["Au", "1b", 0, 0.5, 0], ["Cl", "2m", 0.279, 0, 0.6379], ["Cl", "2n", 0.2673, 0.5, 0.6231], ["Cl", "4o", 0.2367, 0.2803, 0.1286]], "relaxed_in": "r²SCAN+rVV10", "starting_structure": "a calculated one from the Alexandria database"}, "values": {"mean_charges_e": {"Na": 0.88, "Ag": 0.85, "Au": 0.87, "Cl": -0.43}, "charges_of_unlike_sites_e": {"Cl1": -0.48, "Cl2": -0.39, "Cl3": -0.43}, "mean_basin_volumes_Å3": {"Na": 9.1, "Ag": 17.5, "Au": 18.4, "Cl": 29.9}}, "ground_state": {"method": "r²SCAN+rVV10", "program": "our DFT code", "energy_above_hull_meV_per_atom": 32, "magnetic_order": "antiferromagnetic"}, "notes_on_the_results": {"notes": ["The remaining notes are on the crystal's structure and ground state.", "The crystal's strongest bonds, judged by their lengths, formed layers before its relaxation, and now form a three-dimensional network."]}, "run_times": {"this_property": ["Our DFT code, r²SCAN+rVV10 single point with Bader charges (24 atoms, 64 k-points, spin-polarised): 80 s on 16 vCPUs (Intel Xeon)."]}}